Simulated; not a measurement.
{"formula": "YbTe", "space_group": "Fm-3m", "property": "the elastic constants, and the bulk, shear and Young's moduli", "method": {"name": "small strains, starting from the crystal as relaxed in LDA", "program": "our DFT code", "run_in": "LDA", "as_run": ["Our DFT code strained the relaxed crystal, in LDA."], "in_general": "The cell is strained slightly along each independent direction, its atoms are relaxed, and the elastic constants are read from the stresses, in the ground state's own method and magnetic order. The moduli are Hill's means for a dense polycrystal at 0 K. They say how a perfect crystal gives at first, and nothing of when it yields or breaks. Our DFT code, VASP or ABINIT gives the forces and stresses, and our own scripts fit the constants to them. Outside our DFT code they also relax the atoms, and they correct VASP's stress for its cutoff."}, "notes": ["Our DFT code strained the relaxed crystal, in LDA."], "structure": {"cell": {"a": 6.073}, "sites": [["Yb", "4a", 0, 0, 0], ["Te", "4b", 0.5, 0.5, 0.5]], "relaxed_in": "LDA", "starting_structure": "a measured one from the Crystallography Open Database"}, "values": {"bulk_modulus_in_GPa": 50, "shear_modulus_in_GPa": 34, "Young's_modulus_in_GPa": 84}, "notes_on_the_results": {"notes": ["Elastic constants in GPa (atoms relaxed under strains of about 2%): C₁₁ = 138, C₁₂ = 6.0, C₄₄ = 21.6.", "A polycrystal, by Hill's mean: bulk modulus 50.0 GPa, shear modulus 34.4 GPa, Young's modulus 84.0 GPa, Poisson's ratio 0.22."]}, "run_times": {"this_calculation": ["Our DFT code, LDA relaxation in a fixed cell for the elastic constants, 2 runs (2 atoms, 19×19×19 k-mesh, 1 step): 12 to 13 s each on 16 vCPUs (Intel Xeon)."]}}